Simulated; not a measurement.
{"formula": "BaSrBiAt", "space_group": "R3m", "property": "refractive index and optical absorption", "method": {"name": "r²SCAN with spin–orbit coupling, by independent particles, with the shift that would give HSE06's gap without the coupling, and without excitons, local fields or phonons", "program": "dft", "known_error": "In our tests it missed 15 measured gaps of compounds of Tl, Pb or Bi by 0.4 eV on average, mostly too low, and eight refractive indices were 4% too high."}, "notes": ["Each transition is smeared by 0.1 eV, which limits how well an onset is placed.", "The remaining notes are on the crystal's structure and ground state.", "Nearly all the compounds of At from which the hull is built are copies of like elements' compounds, so a missing competing phase is likelier than usual.", "Spin–orbit coupling, left out unless a result names it, is strong in At. In our r²SCAN tests it raised four astatides' formation energies by 0.2 eV per At atom, lowered KAtF₄'s by as much, and narrowed the astatides' gaps by up to 0.9 eV.", "The ground state's two gaps alone don't show whether spin–orbit coupling has inverted the bands.", "Without spin–orbit coupling, the gap in r²SCAN+rVV10 of a compound of Pb, Bi or Po can be far wider than the real one, as it is in PbTe and Bi₂Te₃.", "With spin–orbit coupling a gap in r²SCAN+rVV10 is usually too narrow, unless the bands are inverted, so it needn't be nearer the real one than the gap without."], "values": {"refractive_index_at_long_wavelengths": 2.76, "electronic_permittivity": 7.64, "refractive_index_at_589_nm": 2.92, "refractive_index_at_589_nm_by_polarisation": {"across c": 2.78, "along c": 3.21}, "birefringence_at_long_wavelengths": 0.046, "birefringence_at_589_nm": 0.437, "abbe_number": null, "onset_of_direct_absorption_at_1_per_μm_eV": 1.12, "onset_above_band_gap_eV": 0.2, "onset_of_direct_absorption_at_10_per_μm_eV": 1.71, "direct_absorption_at_589_nm_per_μm": 17, "efficiency_of_an_ideal_solar_cell_0.5_μm_thick_by_direct_absorption_percent": 26.3}, "structure": {"cell": {"a": 5.023, "c": 24.458}, "sites": [["Ba", "3a", 0, 0, 0], ["Sr", "3a", 0, 0, 0.4756], ["Bi", "3a", 0, 0, 0.7423], ["At", "3a", 0, 0, 0.2344]], "relaxed_in": "r²SCAN+rVV10", "starting_structure": "a guess, made by putting other elements into another crystal's structure, with its cell estimated from like compounds, by learned potentials and a fit to DFT's volumes"}, "ground_state": {"method": "r²SCAN+rVV10", "program": "dft", "energy_above_hull_meV_per_atom": 7, "magnetic_order": "none"}, "notes_on_the_results": {"notes": ["Every transition is moved up by 0.07 eV, which without the coupling would make the least direct gap 1.40 eV, as in HSE06. The coupling narrows r²SCAN's least direct gap by 0.48 eV, to 0.86 eV, which the shift makes 0.92 eV. It narrows r²SCAN's band gap by 0.49 eV, and the same change turns the 1.40 eV in HSE06 into 0.91 eV.", "Some polarisation reaches 1 per μm at 1.05 eV, and at 1.19 eV all of them do, a spread of 0.13 eV. By axis, it is first reached at 1.05 eV across c and 1.19 eV along c.", "Up to 8 eV, the mean ε₂, smoothed by 0.1 eV, has peaks of 6.2 at 3.5 eV, 7.6 at 4.2 eV and 6.5 at 5.4 eV.", "Light of 589 nm lies above the direct gap, so the index there is the real part of a complex one, which we haven't tested and which can change fast with the wavelength. The mean index doesn't rise from 656 nm to 486, where it is 3.05 and 2.83, so it has no Abbe number.", "Sunlight (AM1.5G) offers 52.1 mA/cm² above the band gap of 0.91 eV, of which a film 500 nm thick on a mirror, with no reflection at its front, absorbs 45.9. With only the radiative loss of a perfect absorber with that gap, a film's efficiency would be 26.3%.", "Without the coupling, by the same functional and shift, absorption would reach 1 per μm at 1.47 eV, which is 0.07 eV above its band gap of 1.40 eV; the spread between polarisations would be 0.23 eV; at 589 nm the absorption would be 16 per μm and the index 3.10; a film's efficiency would be 31.0%."]}, "run_times": {"this_property": ["r²SCAN single point, 2 runs (4 atoms): 8 s (64 k-points) and 21 s (256 k-points) on 4 vCPUs (Intel Xeon).", "r²SCAN single point with band energies, 2 runs (4 atoms, 64 k-points): 11 s (bands at 8 k-points) and 19 s (bands at 35 k-points) on 4 vCPUs (Intel Xeon).", "HSE06 single point with band energies (4 atoms, 108 k-points, bands at 2 k-points): 55 s on 16 vCPUs (Intel Xeon).", "r²SCAN+SOC single point with band energies (4 atoms, 64 k-points, with a search for the band edges over many further k-points): 59 s on 16 vCPUs (Intel Xeon).", "r²SCAN+SOC single point with independent-particle optics (4 atoms, 196 k-points, 12,544-point k-mesh for the optics, 80 empty bands): 21 min on 32 vCPUs (Intel Xeon).", "r²SCAN single point with independent-particle optics (4 atoms, 196 k-points, 12,544-point k-mesh for the optics, 40 empty bands): 4.3 min on 16 vCPUs (Intel Xeon).", "r²SCAN single point with independent-particle optics (4 atoms, 108 k-points, 40 empty bands, k·p interpolation between the k-points): 5.2 min on 4 vCPUs (Intel Xeon).", "Together these used 13 vCPU-hours."]}}